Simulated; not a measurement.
{"formula": "Rh3Ir4Pt2", "space_group": "C2/m", "property": "Bader charges", "method": {"name": "r²SCAN, with Bader's analysis of the density", "program": "our DFT code", "known_error": "In our tests on over 100 crystals, our DFT code's and VASP's mean charges of an element differed by 0.01 e in the median, and by about 0.3 e at most, in perchlorates, where our DFT code's match a calculation with all the electrons."}, "notes": ["A Bader charge is not an oxidation state: in a salt it's usually smaller, and in an alloy it also counts how the atoms share the space.", "Our own script averages the atoms' charges, and gives any maximum of the density on a bond between two like atoms of a non-metal or metalloid to those atoms.", "Electrons between the atoms, as in an electride, count as an atom's unless the density has a maximum there.", "The values leave out spin–orbit coupling."], "values": {"mean_charges_e": {"Rh": 0.15, "Ir": 0.0, "Pt": -0.22}, "mean_basin_volumes_Å3": {"Rh": 13.1, "Ir": 14.6, "Pt": 15.4}}, "structure": {"cell": {"a": 11.538, "b": 3.845, "c": 6.103, "beta": 108.35}, "sites": [["Rh", "2a", 0, 0, 0], ["Rh", "4i", 0.109, 0, 0.6596], ["Ir", "4i", 0.2219, 0, 0.3428], ["Ir", "4i", 0.4425, 0, 0.6595], ["Pt", "4i", 0.3351, 0, 0.0004]], "relaxed_in": "r²SCAN", "starting_structure": "a calculated one from the Alexandria database"}, "ground_state": {"method": "r²SCAN", "program": "our DFT code", "energy_above_hull_meV_per_atom": 26, "magnetic_order": "none"}, "run_times": {"this_property": ["Our DFT code, r²SCAN single point with Bader charges (9 atoms, 784 k-points): 19 s on 16 vCPUs (Intel Xeon)."]}}